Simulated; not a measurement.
{"formula": "RuCu2Al3", "space_group": "P4/mmm", "property": "relaxed structure and formation energy", "method": {"name": "r²SCAN", "program": "dft", "known_error": "On alloys and other crystals with few anions or none in our tests, it missed measured formation enthalpies by 0.05 eV per atom and volumes by 1.5% on average. Its competing phases and elements may have used any of our builds. Put on one zero, their energies agreed within 0.13 meV per atom in nine of ten, but about one magnetic run in fifty ended in another state."}, "notes": ["A learned potential took the relaxation's first steps, and DFT finished it. No distortion of lower symmetry was looked for, except any that an order of spins or orbitals brings, so the crystal may be unstable against one.", "The hull is built from a list of measured and predicted phases of these elements, in the same method. Most of those were relaxed by a learned potential and then loosely by DFT, which in a few left the potential's cell as it was.", "In our tests the cohesive energies of 22 transition metals missed by 0.4 eV per atom on average, and a compound carries its elements' errors in proportion.", "The states at the Fermi level are averaged over about 0.1 eV.", "A label such as Al1 counts that element's sites, in the structure's order.", "The formation energy is relative to hcp Ru, fcc Cu and fcc Al.", "Our list of phases has no other structure of this formula, so none was compared."], "values": {"formation_energy_eV_per_atom": -0.463, "energy_above_hull_meV_per_atom": 37, "cohesive_energy_eV_per_atom": 4.61, "band_gap_eV": 0.0, "states_at_fermi_level_per_eV_per_atom": 0.17, "unenhanced_sommerfeld_coefficient_mJ_per_K2_per_mol_of_atoms": 0.4, "density_g_per_cm3": 6.54, "volume_Å3_per_atom": 13.08, "magnetic_order": "none", "dimensions_of_bonding": 3, "is_polar": false, "nearest_neighbours_Å": {"Ru–Al": 2.54, "Cu–Al": 2.57}, "neighbours": {"Ru": "8 Al at 2.54 Å, 2 Cu at 2.88 Å and 4 Ru at 3.01 Å", "Cu": "8 Al (4 at 2.57 and 4 at 2.60 Å), 1 Ru at 2.88 Å and 5 Cu (1 at 2.88 and 4 at 3.01 Å)", "Al1": "8 Cu at 2.57 Å and 6 Al (2 at 2.94 and 4 at 3.01 Å)", "Al2": "4 Ru at 2.54 Å, 4 Cu at 2.60 Å and 6 Al (1 at 2.77, 1 at 2.94 and 4 at 3.01 Å)"}, "lowest_mixture_of_other_formulas": [{"formula": "RuAl2", "space_group": "Fddd", "share_of_atoms": 0.5, "formation_energy_eV_per_atom": -0.769, "structure_is_from": "the Materials Project"}, {"formula": "Cu9Al4", "space_group": "P-43m", "share_of_atoms": 0.433, "formation_energy_eV_per_atom": -0.23, "structure_is_from": "the Materials Project"}, {"formula": "CuAl", "space_group": "C2/m", "share_of_atoms": 0.067, "formation_energy_eV_per_atom": -0.238, "structure_is_from": "the Materials Project"}], "energy_above_that_mixture_meV_per_atom": 37}, "structure": {"cell": {"a": 3.014, "c": 8.641}, "sites": [["Ru", "1a", 0, 0, 0], ["Cu", "2g", 0, 0, 0.3332], ["Al", "1d", 0.5, 0.5, 0.5], ["Al", "2h", 0.5, 0.5, 0.16]], "relaxed_in": "r²SCAN", "before_relaxation": {"source": "a calculated one from the Alexandria database", "space_group": "P4/mmm", "cell": {"a": 3.047, "c": 8.697}, "sites": [["Ru", "1a", 0, 0, 0], ["Cu", "2g", 0, 0, 0.3335], ["Al", "1d", 0.5, 0.5, 0.5], ["Al", "2h", 0.5, 0.5, 0.1596]]}}, "notes_on_the_results": {"notes": ["No lower state came from starting with parallel spins."]}, "run_times": {"relaxation_and_ground_state": ["The learned potential PET-MAD, first guess at the structure, which DFT may not use (6 atoms): 11 s on 4 vCPUs (Intel Xeon).", "r²SCAN single point, 5 runs (6 atoms): from 6 s (128 k-points, spin-polarised) to 12 s (1,024 k-points) on 4 vCPUs (AMD EPYC), summing to 37 s.", "r²SCAN relaxation (6 atoms, 432 k-points, 6 steps): 14 s on 4 vCPUs (AMD EPYC).", "r²SCAN single point with band energies (6 atoms, 588 k-points, bands at 256 k-points): 13 s on 4 vCPUs (AMD EPYC).", "Together these used 5.0 vCPU-minutes."]}}